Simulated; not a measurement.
{"formula": "Mg3CdTe4", "space_group": "P-43m", "property": "a dopant's or impurity's charge states, levels and formation energy", "of": {"defect": "Nb on Cd's site"}, "series": ["Guests on Cd's site in Mg3CdTe4 (P-43m)", "Nb on Cd's site in different crystals"], "results": {"r²SCAN+rVV10": {"method": {"name": "r²SCAN+rVV10 supercell at one k-point, searched from several starting structures in PBEsol, corrected for its size, and set against HSE06's band edges, with the energies of the states that are stable or nearly so from a larger supercell of 96 atoms", "program": "VASP 6.6.1 for the supercells and the alignment of the band edges, and our DFT code for the host's permittivities, gap in HSE06 and competing phases, with our own scripts for the search, the relaxations and the size correction", "known_error": "As it's run here, against 33 measured levels of 4d and 5d metals on a site (21 in Si or Ge), this method was 0.18 eV off on average, or 14% of the gap (35% at worst), and mostly too high, where guessing mid-gap is 26% off. Any that it didn't find in the gap (5) count as at its edge. That passed our mark. The tests of the method as it's run here weren't blind: the calculation, and our rules for which values count, were refined after results on those cases had been seen, though nothing was fitted to them. Formation energies were checked only for 8 interstitial 3d metals in Si, and were 0.43 eV (16%) from measured ones on average, and mostly too low.", "formation_energies": "They are VASP's, all lowered by 0.01 eV, which is our DFT code's difference from it on single points at a charge of +1, each with its own elements. That is because VASP's PAW files here are lighter."}, "values": {"host_band_gap_in_HSE06_eV": 2.75, "stable_charges": [2, 1, 0], "transition_levels": [{"charges": "+2/+1", "above_valence_band_eV": 0.34, "below_conduction_band_eV": 2.41}, {"charges": "+1/0", "above_valence_band_eV": 1.95, "below_conduction_band_eV": 0.8}], "formation_energy_with_fermi_level_at_valence_band_top_eV": {"+3": 0.32, "+2": 0.24, "+1": 0.58, "0": 2.54, "-1": 5.43, "-2": 9.03}, "formation_energy_with_fermi_level_in_mid_gap_eV": 1.96, "growth_for_these_energies": {"favours_the_defect": "most", "chemical_potentials_from_elements_at_0_K_eV": {"Nb": -0.17, "Cd": -0.18}, "in_equilibrium_with": ["solid Nb₉Te₈ (structure by analogy)", "solid CdTe from the Materials Project", "solid Nb₃Te₄ from the Materials Project"]}, "unpaired_electrons": {"+2": 1, "+1": 2, "0": 3}, "capture_of_a_carrier": {"charge_before": 0, "captures": "hole", "zero_phonon_line_eV": 1.95, "relaxation_energy_eV": 0.31, "mean_phonon_energy_meV": 22, "huang_rhys_factor": 14.1, "classical_barrier_to_nonradiative_capture_eV": 2.14, "emission_peak_if_radiative_eV": 1.64, "emission_width_at_300_K_eV": 0.31}}, "bader_charges": {"method": "Bader's partition of r²SCAN+rVV10's density in our DFT code, on VASP's structures and spins, in units of e. They are usually much smaller than formal charges.", "by_the_cell's_charge": {"+2": {"guest": 1.38, "atom_that_it_replaces": 0.62, "nearest_neighbours": [{"element": "Te", "count": 4, "mean_charge": -1.19, "in_the_perfect_crystal": -1.36}]}, "+1": {"guest": 1.24, "atom_that_it_replaces": 0.62, "nearest_neighbours": [{"element": "Te", "count": 4, "mean_charge": -1.33, "in_the_perfect_crystal": -1.36}]}, "0": {"guest": 1.03, "atom_that_it_replaces": 0.62, "nearest_neighbours": [{"element": "Te", "count": 4, "mean_charge": -1.45, "in_the_perfect_crystal": -1.36}]}}}, "second_code": {"method": "Our DFT code repeated the stable states in r²SCAN+rVV10 as single points on VASP's structures and spins, with its own PAW files and its own energies of the elements. It then searched each for a lower electronic state, with the spin free and the atoms held. The structures, the band edges, any change in a larger supercell and any hydrogen-like estimate are taken from the first calculation, so those aren't checked.", "levels_above_valence_band": {"(+2/+1)": {"VASP_eV": 0.34, "dft_eV": 0.35, "difference_as_percent_of_the_gap": 0.1}, "(+1/0)": {"VASP_eV": 1.95, "dft_eV": 1.96, "difference_as_percent_of_the_gap": 0.3}}, "formation_energy_from_the_elements_in_mid_gap": {"VASP_eV": 1.98, "dft_eV": 1.97, "difference_as_percent": -0.4}, "search_by_charge": {"+2": "It found no state more than 0.05 eV lower.", "+1": "It found no state more than 0.05 eV lower.", "0": "It found no state more than 0.05 eV lower."}}}, "HSE06": {"method": {"name": "HSE06 supercell at one k-point, with the atoms relaxed from where r²SCAN+rVV10 left them after a search in PBEsol, and corrected for its size, with r²SCAN+rVV10's changes of energy in a larger supercell of 96 atoms", "program": "Our DFT code, after the semilocal runs in VASP 6.6.1, with our own scripts for the search, the relaxations and the size correction", "known_error": "As it's run here, against 33 measured levels of 4d and 5d metals on a site (21 in Si or Ge), this method was 0.12 eV off on average, or 10% of the gap (32% at worst), and mostly too high, where guessing mid-gap is 26% off. Any that it didn't find in the gap (6) count as at its edge. That passed our mark. The tests of the method as it's run here weren't blind: the calculation, and our rules for which values count, were refined after results on those cases had been seen, though nothing was fitted to them."}, "values": {"host_band_gap_eV": 2.75, "stable_charges": [2, 1, 0], "transition_levels": [{"charges": "+2/+1", "above_valence_band_eV": 0.2, "below_conduction_band_eV": 2.56}, {"charges": "+1/0", "above_valence_band_eV": 1.85, "below_conduction_band_eV": 0.9}], "capture_of_a_carrier": {"charge_before": 0, "captures": "hole", "zero_phonon_line_eV": 1.85, "relaxation_energy_eV": 0.29, "mean_phonon_energy_meV": 24, "huang_rhys_factor": 12.0, "classical_barrier_to_nonradiative_capture_eV": 2.07, "emission_peak_if_radiative_eV": 1.56, "emission_width_at_300_K_eV": 0.3}}}, "DD-RSH-CAM": {"method": {"name": "DD-RSH-CAM supercell at one k-point, with the atoms relaxed from where r²SCAN+rVV10 left them after a search in PBEsol, and corrected for its size, with r²SCAN+rVV10's changes of energy in a larger supercell of 96 atoms", "program": "Our DFT code, after the semilocal runs in VASP 6.6.1, with our own scripts for the search, the relaxations and the size correction", "known_error": "As it's run here, against 31 measured levels of 4d and 5d metals on a site (21 in Si or Ge), this method was 0.17 eV off on average, or 13% of the gap (32% at worst), and mostly too high, where guessing mid-gap is 25% off. Any that it didn't find in the gap (6) count as at its edge. That passed our mark. It gave no value for 2 more. The tests of the method as it's run here weren't blind: the calculation, and our rules for which values count, were refined after results on those cases had been seen, though nothing was fitted to them."}, "values": {"host_band_gap_eV": 3.36, "stable_charges": [2, 1, 0, -1], "transition_levels": [{"charges": "+2/+1", "above_valence_band_eV": 0.29, "below_conduction_band_eV": 3.07}, {"charges": "+1/0", "above_valence_band_eV": 2.09, "below_conduction_band_eV": 1.27}, {"charges": "0/-1", "above_valence_band_eV": 3.27, "below_conduction_band_eV": 0.09}], "capture_of_a_carrier": {"charge_before": 0, "captures": "hole", "zero_phonon_line_eV": 2.09, "relaxation_energy_eV": 0.32, "mean_phonon_energy_meV": 24, "huang_rhys_factor": 13.3, "classical_barrier_to_nonradiative_capture_eV": 2.43, "emission_peak_if_radiative_eV": 1.77, "emission_width_at_300_K_eV": 0.31}}}}, "agreement": "The functionals r²SCAN+rVV10, HSE06 and DD-RSH-CAM agree that this defect can turn positive (a donor level), but not on whether it can also turn negative (an acceptor level): in r²SCAN+rVV10 and HSE06 it is stable at a charge of +2, +1 and 0; in DD-RSH-CAM at +2, +1, 0 and −1. A level counts here however deep it is, and needn't dope the crystal. Of the levels that can be compared, (+1/0) differs most: r²SCAN+rVV10, HSE06 and DD-RSH-CAM put it 71%, 67% and 62% of the way up their gaps, and differ by 9% of the gap. These results aren't independent: the hybrids start from r²SCAN+rVV10's structures and spins, or from each other's, and try no other charge, and r²SCAN+rVV10 takes HSE06's band edges.", "formation_energy_from_the_elements_in_mid_gap": {"about": "The guest comes from its element at 0 K, and any atom that it replaces returns to its own, so no compound limits their chemical potentials. The Fermi level is in the middle of HSE06's gap, and each method has its own lowest charge there. The elements have r²SCAN's structures and magnetic orders in each method, but for weak moments and moves worth under 0.05 eV, and any change that r²SCAN found in a larger supercell is added in each. Unless it's noted otherwise, the r²SCAN and rev-vdW-DF2 values are VASP's, shifted by our DFT code's difference from it on single points in r²SCAN. The HSE06 value comes from the same code and supercells as its levels, with no dispersion forces. The rev-vdW-DF2 value comes from single points in VASP on r²SCAN's structures and spins, at each charge within 0.5 eV of the lowest in r²SCAN. HSE06's and rev-vdW-DF2's formation energies haven't been checked against measurements. HSE06's value rests on elemental Nb, and a hybrid is poorly suited to a metal with partly filled d bands.", "r²SCAN+rVV10": {"program": "VASP, shifted towards our DFT code", "charge": 1, "energy_eV": 1.97}, "HSE06": {"program": "our DFT code", "charge": 1, "energy_eV": 1.88, "by_charge_with_fermi_level_at_valence_band_top_eV": {"+2": 0.3, "+1": 0.5, "0": 2.35}}, "rev-vdW-DF2": {"program": "VASP, shifted towards our DFT code", "charge": 1, "energy_eV": 2.35}, "agreement": {"on_the_sign": "they agree", "spread_eV": 0.47, "spread_as_percent_of_the_mean_size": 23}}, "explaining_quantities": {"about": "These are for the first supercell, and the charges that came out stable, except those whose energy is only an estimate. Each functional relaxes from the last one's structure, and stops once it's predicted to gain under 8 meV more (16 in r²SCAN, after its first step), so distances may be a few hundredths of an Å off its own minimum, or still the last one's. One k-point can split bonds that should be equal, by as much as 6% for a soft centre in a narrow gap, and so a splitting of that size doesn't show a real distortion. A guest's move off its site may be false too. Orbitals are Kohn–Sham ones at the supercell's one k-point, which misses the band edges, and count from that functional's own valence-band top with no correction for the cell's charge, so they aren't transition levels. The nearest atoms needn't all be bonded.", "host_band_edges_on_r²SCAN+rVV10's_structure_with_the_mean_potentials_aligned": {"r²SCAN+rVV10": {"valence_band_top_eV": 0.0, "conduction_band_bottom_eV": 2.4}, "HSE06": {"valence_band_top_eV": -0.29, "conduction_band_bottom_eV": 2.46}}, "host_static_permittivity_in_r²SCAN_principal_values": [7.9, 7.9, 7.9], "r²SCAN+rVV10": {"moments_and_shares": "within VASP's atomic spheres", "nearest_atoms_of_the_replaced_atom_Å": {"Te": [2.83, 2.83, 2.83, 2.83]}, "by_charge": {"+2": {"no_atom_moved_in_this_functional": true, "nearest_atoms_Å": {"Te": [2.69, 2.69, 2.7, 2.7]}, "guest_off_its_site_Å": 0.01, "largest_move_of_a_host_atom_Å": 0.15, "the_cell's_moment_μB": 1, "moment_on_the_guest_μB": 0.81, "highest_filled_orbital": {"eV": 0.21, "percent_on_the_guest": 70}, "lowest_empty_orbital": {"eV": 0.65, "percent_on_the_guest": 76}}, "+1": {"no_atom_moved_in_this_functional": true, "nearest_atoms_Å": {"Te": [2.74, 2.74, 2.75, 2.75]}, "guest_off_its_site_Å": 0.01, "largest_move_of_a_host_atom_Å": 0.1, "the_cell's_moment_μB": 2, "moment_on_the_guest_μB": 1.46, "highest_filled_orbital": {"eV": 0.51, "percent_on_the_guest": 75}, "lowest_empty_orbital": {"eV": 1.92, "percent_on_the_guest": 74}}, "0": {"nearest_atoms_Å": {"Te": [2.83, 2.84, 2.84, 2.84]}, "guest_off_its_site_Å": 0.15, "largest_move_of_a_host_atom_Å": 0.13, "the_cell's_moment_μB": 3, "moment_on_the_guest_μB": 1.99, "highest_filled_orbital": {"eV": 1.77, "percent_on_the_guest": 78}, "lowest_empty_orbital": {"eV": 2.44, "percent_on_the_guest": 77}}}}, "HSE06": {"moments_and_shares": "Hirshfeld's and Voronoi's, in our DFT code", "nearest_atoms_of_the_replaced_atom_Å": {"Te": [2.83, 2.83, 2.83, 2.83]}, "by_charge": {"+2": {"no_atom_moved_in_this_functional": true, "nearest_atoms_Å": {"Te": [2.69, 2.69, 2.7, 2.7]}, "guest_off_its_site_Å": 0.01, "largest_move_of_a_host_atom_Å": 0.15, "the_cell's_moment_μB": 1, "moment_on_the_guest_μB": 0.91, "highest_filled_orbital": {"eV": -0.05, "percent_on_the_guest": 42}, "lowest_empty_orbital": {"eV": 1.15, "percent_on_the_guest": 61}}, "+1": {"nearest_atoms_Å": {"Te": [2.77, 2.77, 2.77, 2.77]}, "guest_off_its_site_Å": 0.01, "largest_move_of_a_host_atom_Å": 0.07, "the_cell's_moment_μB": 2, "moment_on_the_guest_μB": 1.73, "highest_filled_orbital": {"eV": 0.22, "percent_on_the_guest": 51}, "lowest_empty_orbital": {"eV": 2.38, "percent_on_the_guest": 55}}, "0": {"nearest_atoms_Å": {"Te": [2.81, 2.81, 2.81, 2.81]}, "guest_off_its_site_Å": 0.15, "largest_move_of_a_host_atom_Å": 0.12, "the_cell's_moment_μB": 3, "moment_on_the_guest_μB": 2.4, "highest_filled_orbital": {"eV": 1.66, "percent_on_the_guest": 58}, "lowest_empty_orbital": {"eV": 3.01, "percent_on_the_guest": 53}}}}, "DD-RSH-CAM": {"moments_and_shares": "Hirshfeld's and Voronoi's, in our DFT code", "nearest_atoms_of_the_replaced_atom_Å": {"Te": [2.84, 2.84, 2.84, 2.84]}, "by_charge": {"+2": {"nearest_atoms_Å": {"Te": [2.67, 2.67, 2.67, 2.68]}, "guest_off_its_site_Å": 0.01, "largest_move_of_a_host_atom_Å": 0.18, "the_cell's_moment_μB": 1, "moment_on_the_guest_μB": 0.93, "highest_filled_orbital": {"eV": -0.21, "percent_on_the_guest": 29}, "lowest_empty_orbital": {"eV": 1.76, "percent_on_the_guest": 60}}, "+1": {"nearest_atoms_Å": {"Te": [2.77, 2.77, 2.77, 2.77]}, "guest_off_its_site_Å": 0.01, "largest_move_of_a_host_atom_Å": 0.07, "the_cell's_moment_μB": 2, "moment_on_the_guest_μB": 1.76, "highest_filled_orbital": {"eV": -0.08, "percent_on_the_guest": 37}, "lowest_empty_orbital": {"eV": 2.99, "percent_on_the_guest": 54}}, "0": {"nearest_atoms_Å": {"Te": [2.83, 2.83, 2.83, 2.83]}, "guest_off_its_site_Å": 0.16, "largest_move_of_a_host_atom_Å": 0.13, "the_cell's_moment_μB": 3, "moment_on_the_guest_μB": 2.46, "highest_filled_orbital": {"eV": 1.49, "percent_on_the_guest": 56}, "lowest_empty_orbital": {"eV": 3.68, "percent_on_the_guest": 50}}, "-1": {"nearest_atoms_Å": {"Te": [2.85, 2.86, 2.86, 2.86]}, "guest_off_its_site_Å": 0.01, "largest_move_of_a_host_atom_Å": 0.09, "the_cell's_moment_μB": 4, "moment_on_the_guest_μB": 3.01, "highest_filled_orbital": {"eV": 2.46, "percent_on_the_guest": 59}, "lowest_empty_orbital": {"eV": 4.17, "percent_on_the_guest": 42}}}}}, "structure": {"host": {"relaxed_in": "r²SCAN+rVV10", "relaxed_by": "our DFT code", "cell": {"a": 6.458}, "sites": [["Mg", "3c", 0, 0.5, 0.5], ["Cd", "1a", 0, 0, 0], ["Te", "4e", 0.2529, 0.2529, 0.2529]], "starting_structure": "an ordered model of a disordered alloy, made by putting other elements into a structure from the Materials Project or the Crystallography Open Database and relaxing it with the learned potential PET-OMat"}, "defect_in_r²SCAN+rVV10": {"supercell_vectors_Å": [[6.458, -6.458, 6.458], [6.458, -6.458, -6.458], [6.458, 12.917, 0.0]], "the_16_nearest_atoms_from_the_guest_by_charge_Å": {"+2": [["Te", 1.54, 1.53, 1.58], ["Te", 1.53, -1.55, -1.59], ["Te", -1.54, -1.55, 1.58], ["Te", -1.54, 1.54, -1.6], ["Mg", 3.26, 0.07, -3.26], ["Mg", 3.28, 3.26, -0.07], ["Mg", 0.08, 3.27, -3.26], ["Mg", -3.27, 3.26, 0.05], ["Mg", -0.06, 3.29, 3.25], ["Mg", -3.28, -0.09, -3.26], ["Mg", -3.29, 0.05, 3.25], ["Mg", -0.09, -3.29, -3.26], ["Mg", 3.27, -3.28, 0.04], ["Mg", 3.29, -0.07, 3.25], ["Mg", 0.06, -3.3, 3.25], ["Mg", -3.29, -3.27, -0.07]], "+1": [["Te", 1.59, 1.58, 1.58], ["Te", -1.58, -1.59, 1.57], ["Te", -1.59, 1.58, -1.59], ["Te", 1.58, -1.59, -1.58], ["Mg", 0.04, 3.24, -3.24], ["Mg", -3.25, 0.03, 3.24], ["Mg", -0.02, 3.25, 3.23], ["Mg", 3.24, 0.03, -3.24], ["Mg", -3.24, -0.04, -3.24], ["Mg", -0.04, -3.25, -3.24], ["Mg", -3.24, 3.25, 0.03], ["Mg", 0.03, -3.26, 3.23], ["Mg", 3.26, -0.03, 3.24], ["Mg", 3.26, 3.24, -0.04], ["Mg", -3.25, -3.25, -0.04], ["Mg", 3.25, -3.25, 0.03]], "0": [["Te", 1.74, -1.69, -1.45], ["Te", -1.75, 1.71, -1.44], ["Te", -1.63, -1.55, 1.73], ["Te", 1.61, 1.57, 1.73], ["Mg", -0.01, -3.21, -3.04], ["Mg", 0.0, 3.22, -3.04], ["Mg", 3.27, 0.01, -3.07], ["Mg", -3.28, 0.01, -3.07], ["Mg", -3.25, -3.2, 0.16], ["Mg", 3.24, 3.22, 0.16], ["Mg", -0.02, -3.18, 3.33], ["Mg", 0.01, 3.2, 3.33], ["Mg", 3.31, -3.28, 0.19], ["Mg", 3.24, 0.0, 3.36], ["Mg", -3.25, 0.03, 3.37], ["Mg", -3.32, 3.3, 0.19]]}}}, "notes": {"on all the methods": ["Charges from +3 to −3 were calculated, in a supercell of 48 atoms whose images lie 11.2 Å apart. There, at one mean-value k-point, away from Γ, VASP relaxed 49 defect structures with PBEsol, and then, with r²SCAN+rVV10, the best at each charge that the defect held. A relaxation stops, often at its first step in the second functional, once it is predicted to gain under 4 meV more in the first or 8 meV in the second (16 after its first step), and that gain is counted. One that runs out of steps may have up to 50 meV left. The size correction (after Kumagai and Oba) uses a static permittivity of 7.9. Of the structures in PBEsol, 20 began from random distortions, at charges of +3, +2, +1, 0 and −1. Where PBEsol left other forms near the best there, the lowest few were relaxed in r²SCAN+rVV10 too. That stage found no clearly lower state that is counted.", "Only the nearest neighbours are listed, so longer bonds may be left out.", "Every value leaves out spin–orbit coupling, which in r²SCAN+rVV10 narrows the host's gap by 0.26 eV (11%).", "The host was relaxed with its symmetry kept. On a coarser k-mesh that both codes took, VASP's gap with the supercell's PAW files differs from our DFT code's in HSE06 by −0.081 eV (−3.0%), and in DD-RSH-CAM by −0.085 eV (−2.5%). The conduction-band bottom is set by our DFT code's gap, so depths below it from VASP's cells would change by as much against VASP's own.", "DD-RSH-CAM's share of exact exchange comes from the electronic permittivity in r²SCAN, and wasn't made self-consistent. Fitted to the screening in the random-phase approximation on r²SCAN's bands, its inverse range is 1.11 Å⁻¹.", "The search can still miss a lower structure. In 91 settled defects of a random sample, twelve further random starting structures at each charge that they held lowered the least energy at some Fermi level by over 0.1 eV in 11, in r²SCAN's first supercell. The median of those falls was 0.4 eV (17% of the gap), and the largest 1.9 eV. Counting unstable charges too, 27 of 424 states fell by over 0.1 eV. This record's values include no such further random structures.", "To scale any error here, 0.1 eV is 3.6% of this crystal's gap in HSE06. The tests and other runs of ours that the methods' notes cite mostly used earlier builds of the programs."], "on r²SCAN+rVV10": ["Aligned by the mean electrostatic potential, HSE06's valence-band top lies 0.29 eV below r²SCAN+rVV10's, and its conduction-band bottom 0.06 eV above r²SCAN+rVV10's, whose gap is 2.40 eV with the supercell's settings. Unless it is said below, a deep level stays put while those edges move, so its depth changes by that edge's shift.", "With r²SCAN+rVV10, VASP also relaxed the states that are stable or nearly so in a larger supercell, of 96 atoms whose images lie 15.8 Å apart, and corrected them likewise. That changed their energies by −0.09 eV at +3, −0.05 eV at +2, −0.03 eV at +1, −0.01 eV at 0 and −0.03 eV at −1. The results include those changes, while the structures and the relaxation that follows a capture are the first cell's. Any other charge takes the change of the nearest one that was repeated. Counting from the valence-band top, the first cell alone gave (+2/+1) at 0.32 eV; (+1/0) at 1.94 eV.", "No negative state was found to be stable in the gap (though the crossing (0/−1) lies only 0.14 eV inside the conduction band).", "At a charge of +2, with one unpaired electron and 89% of the atoms' spin on one Nb, it has 4 Te at 2.69 Å, where Cd had 4 Te at 2.83 Å. At a charge of +1, with two unpaired electrons and 93% of the atoms' spin on one Nb, it has 4 Te at 2.74 Å, where Cd had 4 Te at 2.83 Å. At a charge of 0, with three unpaired electrons and 93% of the atoms' spin on one Nb, it has 4 Te at 2.84 Å, where Cd had 4 Te at 2.83 Å.", "These energies put the crystal 1 meV per atom above its competing phases of other formulas, which is within the functional's error, so it is taken as level with them, which narrows the chemical potentials' range or fixes them.", "At a charge of 0 the defect can capture a hole from the valence-band top, which frees 1.95 eV. The atoms then move, by 4.1 amu^½ Å in mass-weighted distance, and give 0.31 eV to phonons, so the emission peaks at 1.64 eV. Of that relaxation, 0.09 eV is the correction for the cell's size, mostly for the ions' polarisation beyond it. The motion and its forces are only those within the cell. By the forces that set off that motion, the phonons' mean energy is 22 meV, and so the Huang–Rhys factor is 14. That makes the band 0.20 eV wide at half its height in the cold, and 0.31 eV at 300 K. The two states' parabolas cross 2.1 eV up, which is the classical barrier to capture without light. Any error in HSE06's gap passes into these energies. Stiff modes rule the phonons' mean energy, so the Huang–Rhys factor is a lower bound. This isn't the light of a transition within Nb's own d or f shells, which wasn't calculated. In our tests of an earlier version of this method in GaN, emission peaks were 0.15 to 0.9 eV too low, or 4 to 26% of its gap.", "Where Nb has a partly filled d or f shell, its levels are less sure, since r²SCAN misplaces such a shell.", "The size correction reaches 2.0 eV in the first supercell, so the energy at a charge of +3 is less sure. HSE06 often makes so wide a gap too narrow, by a few tenths of an eV or, in the widest, by over 2 eV, so levels may lie further from one edge or both than is given, and one just inside the true gap may be missed. The edges' error also passes into the formation energies of charged states, and of those with a shallow or localised carrier.", "The chemical potentials rest on energies at 0 K in r²SCAN+rVV10, by our DFT code, of the elements, the host and any competing phases, each relaxed within its symmetry and searched for lower magnetic states in small cells. Those phases were picked from lists of known and predicted crystals by earlier calculations and learned potentials' estimates, so one may have been missed. Unmeasured cells that seem to be only the host with a little of the guest weren't counted.", "The potentials depend on a compound of which our lists have no measured structure. If it isn't really so stable, the defect would usually cost less."], "on HSE06": ["Our DFT code then relaxed the perfect cell and six of the defect's structures in HSE06, on the same lattice but without dispersion forces. The perfect cell's atoms hardly moved. The valence-band top and the gap of 2.75 eV are HSE06's by our DFT code for the crystal's own cell, whose atoms were relaxed likewise, but on a k-mesh and with its symmetry kept. That hardly changed the gap.", "At each structure's end our DFT code searched for a lower electronic state, with the net spin free. The atoms were held in that search, so it can miss a state that is lower only once they have moved. For the states that count it found none more than 0.03 eV lower.", "With r²SCAN+rVV10, VASP also relaxed the states that are stable or nearly so in a larger supercell, of 96 atoms whose images lie 15.8 Å apart, and corrected them likewise. That changed their energies by −0.09 eV at +3, −0.05 eV at +2, −0.03 eV at +1, −0.01 eV at 0 and −0.03 eV at −1. HSE06 wasn't run in that cell, and its energies at those charges are given the same changes. Any other charge takes the change of the nearest one that was repeated.", "As the Fermi level rises through the gap, the defect's charge goes from +2 to +1, then 0. (+2/+1) lies 0.20 eV above the valence-band top and 2.56 eV below the conduction-band bottom. (+1/0) lies 1.85 eV above the valence-band top and 0.90 eV below the conduction-band bottom. No negative state was found to be stable in the gap (though the crossing (0/−1) lies only 0.13 eV inside the conduction band).", "Counting from the valence-band top, the study from r²SCAN+rVV10's energies, in the same gap, has (+2/+1) at 0.34 eV; (+1/0) at 1.95 eV.", "At a charge of +2, with one unpaired electron and 89% of the atoms' spin on one Nb, it has 4 Te at 2.69 Å, where Cd had 4 Te at 2.83 Å. At a charge of +1, with two unpaired electrons and 86% of the atoms' spin on one Nb, it has 4 Te at 2.77 Å, where Cd had 4 Te at 2.83 Å. At a charge of 0, with three unpaired electrons and 80% of the atoms' spin on one Nb, it has 4 Te at 2.81 Å, where Cd had 4 Te at 2.83 Å.", "The defect's own relaxation in HSE06 gained 0.02 eV at +3, 0.00 eV at +2, 0.00 eV at +1, 0.01 eV at 0, 0.00 eV at −1 and 0.01 eV at −2.", "At a charge of 0 the defect can capture a hole from the valence-band top, which frees 1.85 eV. The atoms then move, by 3.7 amu^½ Å in mass-weighted distance, and give 0.29 eV to phonons, so the emission peaks at 1.56 eV. Of that relaxation, 0.10 eV is the correction for the cell's size, mostly for the ions' polarisation beyond it. The motion and its forces are only those within the cell. By the forces that set off that motion, the phonons' mean energy is 24 meV, and so the Huang–Rhys factor is 12. That makes the band 0.20 eV wide at half its height in the cold, and 0.30 eV at 300 K. The two states' parabolas cross 2.1 eV up, which is the classical barrier to capture without light. Any error in HSE06's gap passes into these energies. Stiff modes rule the phonons' mean energy, so the Huang–Rhys factor is a lower bound. This isn't the light of a transition within Nb's own d or f shells, which wasn't calculated. This hybrid's light, as it's calculated here, wasn't checked against measurement.", "Where Nb has a partly filled d or f shell, its levels are less sure, since its starting structures and spins come from semilocal functionals, and a hybrid too can misplace such a shell. That near the valence-band top, and at so high a charge, (+2/+1) may not lie in the gap at all, given the error of the correction for the cell's size.", "HSE06 often makes so wide a gap too narrow, by a few tenths of an eV or, in the widest, by over 2 eV, so levels may lie further from one edge or both than is given, and one just inside the true gap may be missed."], "on DD-RSH-CAM": ["Our DFT code then relaxed the perfect cell and six of the defect's structures in DD-RSH-CAM, on the same lattice but without dispersion forces. The perfect cell's atoms moved by up to 0.01 Å, which gained 0.00 eV, and the defect's structures were given the same moves beforehand. The valence-band top and the gap of 3.36 eV are DD-RSH-CAM's by our DFT code for the crystal's own cell, whose atoms were relaxed likewise, but on a k-mesh and with its symmetry kept. That narrowed the gap by 0.01 eV. DD-RSH-CAM's share of exact exchange falls from 100% at short range to 18% at long range, which is the inverse of the crystal's electronic permittivity, and is half way between at 0.4 Å.", "At each structure's end our DFT code searched for a lower electronic state, with the net spin free. The atoms were held in that search, so it can miss a state that is lower only once they have moved. For the states that count it found none more than 0.03 eV lower.", "With r²SCAN+rVV10, VASP also relaxed the states that are stable or nearly so in a larger supercell, of 96 atoms whose images lie 15.8 Å apart, and corrected them likewise. That changed their energies by −0.09 eV at +3, −0.05 eV at +2, −0.03 eV at +1, −0.01 eV at 0 and −0.03 eV at −1. DD-RSH-CAM wasn't run in that cell, and its energies at those charges are given the same changes. Any other charge takes the change of the nearest one that was repeated.", "As the Fermi level rises through the gap, the defect's charge goes from +2 to +1, then 0, then −1. (+2/+1) lies 0.29 eV above the valence-band top and 3.07 eV below the conduction-band bottom. (+1/0) lies 2.09 eV above the valence-band top and 1.27 eV below the conduction-band bottom. (0/−1) lies 3.27 eV above the valence-band top and 0.09 eV below the conduction-band bottom.", "Counting from the valence-band top, the study from r²SCAN+rVV10's energies, in HSE06's gap of 2.8 eV, has (+2/+1) at 0.34 eV; (+1/0) at 1.95 eV. That puts (+2/+1) 2.41 eV and (+1/0) 0.80 eV below HSE06's conduction-band bottom.", "At a charge of +2, with one unpaired electron and 91% of the atoms' spin on one Nb, it has 4 Te at 2.67 Å, where Cd had 4 Te at 2.84 Å. At a charge of +1, with two unpaired electrons and 88% of the atoms' spin on one Nb, it has 4 Te at 2.77 Å, where Cd had 4 Te at 2.84 Å. At a charge of 0, with three unpaired electrons and 82% of the atoms' spin on one Nb, it has 4 Te at 2.83 Å, where Cd had 4 Te at 2.84 Å. At a charge of −1, with four unpaired electrons and 75% of the atoms' spin on one Nb, it has 4 Te at 2.86 Å, where Cd had 4 Te at 2.84 Å.", "The defect's own relaxation in DD-RSH-CAM gained 0.04 eV at +3, 0.01 eV at +2, 0.00 eV at +1, 0.01 eV at 0, 0.00 eV at −1 and 0.01 eV at −2.", "At a charge of 0 the defect can capture a hole from the valence-band top, which frees 2.09 eV. The atoms then move, by 3.9 amu^½ Å in mass-weighted distance, and give 0.32 eV to phonons, so the emission peaks at 1.77 eV. Of that relaxation, 0.10 eV is the correction for the cell's size, mostly for the ions' polarisation beyond it. The motion and its forces are only those within the cell. By the forces that set off that motion, the phonons' mean energy is 24 meV, and so the Huang–Rhys factor is 13. That makes the band 0.21 eV wide at half its height in the cold, and 0.31 eV at 300 K. The two states' parabolas cross 2.4 eV up, which is the classical barrier to capture without light. Any error in DD-RSH-CAM's gap passes into these energies. Stiff modes rule the phonons' mean energy, so the Huang–Rhys factor is a lower bound. This isn't the light of a transition within Nb's own d or f shells, which wasn't calculated. This hybrid's light, as it's calculated here, wasn't checked against measurement.", "Where Nb has a partly filled d or f shell, its levels are less sure, since its starting structures and spins come from semilocal functionals, and a hybrid too can misplace such a shell. That near the valence-band top, and at so high a charge, (+2/+1) may not lie in the gap at all, given the error of the correction for the cell's size.", "The level (0/−1) lies so near the conduction-band bottom that the charge −1 may not be stable."]}, "run_times": ["HSE06 single point, with a search for lower states, in our DFT code, 2 runs (48 atoms): 160 to 696 s each on 8 vCPUs (AMD EPYC, Intel Xeon).", "HSE06 relaxation, with a search for lower states, in our DFT code, 7 runs (48 atoms): 78 to 1,745 s each on 8 vCPUs (AMD EPYC, Intel Xeon).", "HSE06 band edges of the host in our DFT code (8 atoms): 6 s on 16 vCPUs (AMD EPYC).", "HSE06 relaxation of the host's own cell in our DFT code (8 atoms): 12 s on 8 vCPUs (Intel Xeon).", "HSE06 band edges of the host in our DFT code (8 atoms): 13 s on 8 vCPUs (Intel Xeon).", "DD-RSH-CAM single point, with a search for lower states, in our DFT code, 2 runs (48 atoms): 216 to 479 s each on 8 vCPUs (AMD EPYC, Intel Xeon).", "DD-RSH-CAM relaxation, with a search for lower states, in our DFT code, 7 runs (48 atoms): 153 to 3,339 s each on 8 vCPUs (AMD EPYC, Intel Xeon).", "DD-RSH-CAM band edges of the host in our DFT code (8 atoms): 9 s on 16 vCPUs (AMD EPYC).", "DD-RSH-CAM relaxation of the host's own cell in our DFT code (8 atoms): 51 s on 8 vCPUs (Intel Xeon).", "DD-RSH-CAM band edges of the host in our DFT code (8 atoms): 52 s on 8 vCPUs (Intel Xeon).", "HSE06 single point of a reference in our DFT code, 2 runs (1 to 2 atoms): 17 to 20 s each on 8 vCPUs (AMD EPYC).", "r²SCAN+rVV10 single point, with a search for lower states, in our DFT code, 4 runs (48 atoms): 103 to 215 s each on 8 vCPUs (Intel Xeon).", "r²SCAN+rVV10 single point of a reference in our DFT code, 2 runs (1 to 2 atoms): 4 s each on 8 vCPUs (AMD EPYC)."]}